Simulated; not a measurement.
{"formula": "K4CuZn3F12", "space_group": "Im-3m", "property": "relaxed structure and formation energy", "method": {"name": "r²SCAN", "program": "dft", "known_error": "On oxides and halides in our tests, it missed measured formation enthalpies by 0.07 eV per atom and volumes by 1% on average. Its competing phases and elements may have used any of our builds. Put on one zero, their energies agreed within 0.13 meV per atom in nine of ten, but about one magnetic run in fifty ended in another state."}, "notes": ["A learned potential took the relaxation's first steps, and DFT finished it. No distortion of lower symmetry was looked for, except any that an order of spins or orbitals brings, so the crystal may be unstable against one.", "The hull is built from a list of measured and predicted phases of these elements, in the same method. Most of those were relaxed by a learned potential and then loosely by DFT, which in a few left the potential's cell as it was.", "In our tests the cohesive energies of 22 transition metals missed by 0.4 eV per atom on average, and a compound carries its elements' errors in proportion.", "A label such as F1 counts that element's sites, in the structure's order.", "The formation energy is relative to bcc K, fcc Cu, hcp Zn and F₂ molecules.", "Our list of phases has no other structure of this formula, so none was compared.", "r²SCAN can choose the wrong magnetic order, or give one to a crystal that really has none."], "caution": "Some of these results are doubtful; see the notes after them.", "structure": {"cell": {"a": 8.09}, "sites": [["K", "8c", 0.25, 0.25, 0.25], ["Cu", "2a", 0, 0, 0], ["Zn", "6b", 0, 0.5, 0.5], ["F", "12d", 0.25, 0, 0.5], ["F", "12e", 0.2496, 0, 0]], "relaxed_in": "r²SCAN", "before_relaxation": {"source": "a calculated one from the Alexandria database", "space_group": "Im-3m", "cell": {"a": 8.237}, "sites": [["K", "8c", 0.25, 0.25, 0.25], ["Cu", "2a", 0, 0, 0], ["Zn", "6b", 0, 0.5, 0.5], ["F", "12d", 0.25, 0, 0.5], ["F", "12e", 0.2501, 0, 0]]}}, "values": {"formation_energy_eV_per_atom": -2.714, "energy_above_hull_meV_per_atom": 11, "cohesive_energy_eV_per_atom": 3.83, "band_gap_eV": 0.98, "density_g_per_cm3": 4.04, "volume_Å3_per_atom": 13.24, "magnetic_order": "antiferromagnetic", "kind_of_order_is_decided_in_this_method": false, "net_moment_μB_per_formula_unit": 0.0, "dimensions_of_bonding": 3, "is_polar": false, "nearest_neighbours_Å": {"Cu–F": 2.02, "Zn–F": 2.02, "K–F": 2.86}, "neighbours": {"K": "12 F at 2.86 Å [KF₁₂ cuboctahedron]", "Cu": "6 F at 2.02 Å [CuF₆ octahedron]", "Zn": "6 F (4 at 2.02 and 2 at 2.03 Å) [ZnF₆ octahedron]", "F1": "2 Zn at 2.02 Å (180° apart) and 4 K at 2.86 Å", "F2": "1 Cu at 2.02 Å, 1 Zn at 2.03 Å (Cu–F–Zn 180°) and 4 K at 2.86 Å"}, "shortest_distances_of_other_pairs_Å": {"K–Cu": 3.5, "K–Zn": 3.5}, "lowest_mixture_of_other_formulas": [{"formula": "KZnF3", "space_group": "Pm-3m", "share_of_atoms": 0.75, "formation_energy_eV_per_atom": -2.836, "structure_is_from": "the Materials Project"}, {"formula": "KCuF3", "space_group": "I4/mcm", "share_of_atoms": 0.25, "formation_energy_eV_per_atom": -2.39, "structure_is_from": "the Materials Project"}], "energy_above_that_mixture_meV_per_atom": 11}, "notes_on_the_results": {"notes": ["Through its 6 F, Cu shares corners with 6 Zn. Through its 6 F, Zn shares corners with 2 Cu and 4 Zn (Zn–F–Zn 180°). That count leaves out K.", "The magnetic order is undecided, since the lowest states are too close to rank with confidence. The spins lie 7.0 Å or more apart and hardly couple, so they would be paramagnetic at all but the lowest temperatures.", "A distortion to a lower symmetry strains the crystal by up to 1.2% and shifts atoms by up to 0.09 Å, which is averaged out in the structure that is given. Before that averaging, Cu has 6 F (2 at 1.91 and 4 at 2.08 Å).", "Whether the band gap is direct is left open, since the calculated cell, of 40 atoms, is nearly 8 copies of a smaller one, whose bands it folds together.", "Without a U, the gap in r²SCAN of a compound with moments on an open d shell can be several times too narrow."]}, "run_times": {"relaxation_and_ground_state": ["The learned potential PET-MAD, first guess at the structure, which DFT may not use (20 atoms): 14 s on 4 vCPUs (AMD EPYC).", "r²SCAN single point, 7 runs (20 atoms, spin-polarised): from 25 s (4×4×4 k-mesh, light settings) to 40 s (128 k-points, light settings) on 4 vCPUs (Intel Xeon), summing to 4.1 min.", "r²SCAN single point, 2 runs (spin-polarised): 9 s (20 atoms, 7×7×7 k-mesh) and 19 s (40 atoms, 54 k-points, light settings) on 16 vCPUs.", "r²SCAN relaxation (20 atoms, 6×6×6 k-mesh, spin-polarised, 4 steps): 47 s on 16 vCPUs (Intel Xeon).", "r²SCAN single point, 5 runs (20 atoms, light settings): from 12 s (5×5×5 k-mesh) to 25 s (4×4×4 k-mesh, spin-polarised) on 4 vCPUs (Intel Xeon), summing to 1.7 min.", "r²SCAN single point, 6 runs (spin-polarised): from 13 s (20 atoms, 192 k-points) to 66 s (40 atoms, 96 k-points) on 16 vCPUs (Intel Xeon), summing to 3.4 min.", "r²SCAN relaxation, 2 runs (spin-polarised): 26 s (20 atoms, 72 k-points, 8 steps) and 66 s (40 atoms, 48 k-points, 7 steps) on 16 vCPUs (Intel Xeon).", "r²SCAN single point with band energies, 2 runs (40 atoms, 96 k-points, spin-polarised): 51 s (bands at 22 k-points) and 1.8 min (bands at 88 k-points) on 16 vCPUs (Intel Xeon).", "Together these used 2.8 vCPU-hours."]}}